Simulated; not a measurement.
{"formula": "C9H8MgN2O6", "space_group": "Cc", "property": "band gap", "method": {"name": "HSE06, without phonons or spin–orbit coupling, but for the values that name the coupling", "program": "dft"}, "notes": ["Coordinates of k are in the reciprocal axes of the conventional cell."], "values": {"band_gap_eV": 4.51, "gap_type": "indirect, but nearly direct", "valence_top_at": "zone-boundary point k = (0.5, 0.5, 0)", "conduction_bottom_at": "zone-boundary point k = (0.5, 0.5, −0.5)", "least_direct_gap_eV": 4.53, "least_direct_gap_at": "zone-boundary point k = (0.5, 0.5, 0)", "band_gap_with_spin_orbit_eV": 4.51}, "structure": {"cell": {"a": 7.484, "b": 18.715, "c": 7.069, "beta": 97.98}, "sites": [["N", "4a", 0, 0.0646, 0], ["N", "4a", 0.2307, 0.3833, 0.4412], ["H", "4a", 0.0196, 0.0915, 0.5027], ["H", "4a", 0.1366, 0.0635, 0.0307], ["H", "4a", 0.1845, 0.1908, 0.3384], ["H", "4a", 0.2376, 0.2587, 0.2285], ["H", "4a", 0.2458, 0.2007, 0.7341], ["H", "4a", 0.3341, 0.1384, 0.6277], ["H", "4a", 0.4224, 0.0311, 0.8463], ["H", "4a", 0.4727, 0.3223, 0.5066], ["Mg", "4a", 0.0179, 0.3077, 0.4787], ["C", "4a", 0.0521, 0.5046, 0.8759], ["C", "4a", 0.0678, 0.4312, 0.86], ["C", "4a", 0.2087, 0.4562, 0.4254], ["C", "4a", 0.2354, 0.3961, 0.9069], ["C", "4a", 0.2509, 0.3166, 0.8896], ["C", "4a", 0.377, 0.4906, 0.4653], ["C", "4a", 0.3919, 0.4354, 0.9657], ["C", "4a", 0.3944, 0.106, 0.2915], ["C", "4a", 0.4064, 0.3735, 0.4839], ["O", "4a", 0.1583, 0.2419, 0.317], ["O", "4a", 0.1522, 0.285, 0.7545], ["O", "4a", 0.2794, 0.1105, 0.4049], ["O", "4a", 0.3335, 0.1613, 0.7525], ["O", "4a", 0.3631, 0.1263, 0.1203], ["O", "4a", 0.3635, 0.2842, 1.0098]], "relaxed_in": "r²SCAN+rVV10", "starting_structure": "a measured one from the Crystallography Open Database"}, "ground_state": {"method": "r²SCAN+rVV10", "program": "dft", "energy_above_hull_meV_per_atom": 147, "band_gap_eV": 3.71, "magnetic_order": "none"}, "notes_on_the_results": {"notes": ["Spin–orbit coupling doesn't change the gap in r²SCAN on this structure, and so is taken not to change HSE06's."], "on_the_method": {"known_error": "In our tests on crystals other than halides to which it gave 4 to 6 eV, HSE06 missed 14 measured band gaps by 0.4 eV on average, nearly always too narrow, and 28 edges of absorption by as much, either way."}}, "run_times": {"this_property": ["HSE06 single point with band energies (52 atoms, 12 k-points, bands at 4 k-points): 55 s on 16 vCPUs (AMD EPYC).", "r²SCAN single point, 2 runs (52 atoms): 15 s (24 k-points) and 30 s (90 k-points) on 16 vCPUs (AMD EPYC).", "r²SCAN single point with band energies, 3 runs (52 atoms, 24 k-points): from 21 s (bands at 17 k-points) to 42 s (bands at 61 k-points) on 16 vCPUs (AMD EPYC), summing to 1.7 min.", "r²SCAN+SOC single point with band energies (52 atoms, 24 k-points, with a search for the band edges over many further k-points): 2.5 min on 16 vCPUs (AMD EPYC).", "Together these used 94 vCPU-minutes.", "Of these, the runs added for a study of the band edges with spin–orbit coupling (methods run: r²SCAN, r²SCAN+SOC) used 79 vCPU-minutes.", "A calculation may also rest on runs that weren't added for it."]}}